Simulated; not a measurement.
{"formula": "ZnCr2S4", "space_group": "Fd-3m", "property": "the optical frequencies, with the atoms that move in each", "method": {"name": "lattice dynamics at Γ, starting from the crystal as relaxed in PBEsol", "program": "our DFT code", "run_in": "PBEsol", "as_run": ["Our DFT code calculated the vibrations at Γ by perturbation theory in PBEsol, for the relaxed crystal, in its magnetic order and averaged over that order's domains."], "in_general": "The harmonic frequencies at the zone centre of the primitive cell are calculated in the ground state's own method and magnetic order, for a metal or an insulator. They leave out the longitudinal shift, anharmonicity and the rest of the zone, so they can't show that a crystal is stable. Against 15 or more crystals' measurements, r²SCAN's and HSE06's highest frequency was typically 2 or 3% off, more if soft. Our DFT code gives the force constants, or VASP the forces on displaced atoms, from which our own scripts take them. The scripts impose the crystal's symmetry and the acoustic sum rule, and find the modes."}, "notes": ["Our DFT code calculated the vibrations at Γ by perturbation theory in PBEsol, for the relaxed crystal, in its magnetic order and averaged over that order's domains."], "structure": {"origin_choice": 2, "cell": {"a": 9.85}, "sites": [["Zn", "8a", 0.125, 0.125, 0.125], ["Cr", "16d", 0.5, 0.5, 0.5], ["S", "32e", 0.2599, 0.2599, 0.2599]], "relaxed_in": "PBEsol", "starting_structure": "a measured one from the Crystallography Open Database"}, "values": {"lowest_optical_vibration_at_Γ_in_cm⁻¹": 113, "highest_vibration_at_Γ_without_the_longitudinal_shift_in_cm⁻¹": 389}, "notes_on_the_results": {"notes": ["Optical vibrations at Γ in cm⁻¹, each with the element that has the largest share of its kinetic energy: 113 (×3, 42% Zn), 133 (×3, 87% Zn), 134 (×3, 55% Cr), 191 (×2, 73% Cr), 241 (×3, 52% Cr), 247 (×3, 100% S), 260 (×2, 100% S), 263 (81% Cr), 291 (×3, 96% S), 309 (×3, 55% S), 313 (×2, 73% S), 332 (×3, 52% Cr), 355 (×3, 91% S), 380 (×3, 66% S), 384 (81% S), 389 (100% S). In a polar crystal these are the transverse frequencies.", "Each element's frequency in cm⁻¹, if one of its atoms moved in every primitive cell, all in step, with the other atoms held, as a root mean square over sites and directions: Zn 172, Cr 251 and S 290. The root mean square of all the frequencies at Γ, with the three acoustic ones as zero, is 265 cm⁻¹."]}, "run_times": {"this_calculation": ["Our DFT code, PBEsol DFPT Γ-point phonons with their ground state (28 atoms, 96 k-points, spin-polarised): 2.0 h on 16 vCPUs (Intel Xeon)."]}}